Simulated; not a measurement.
{"formula": "SrCa5P4", "space_group": "C2/m", "property": "dielectric response", "method": {"name": "r²SCAN perturbation theory for the field, and r²SCAN+rVV10 finite displacements for the vibrations, at 0 K", "program": "dft", "known_error": "In our tests against measurements, in r²SCAN, electronic permittivities of main-group and closed-shell compounds were typically 4% too high (65 crystals)."}, "notes": ["In our tests on crystals that have gaps under 1.5 eV and no Pb or Bi, the electronic permittivity was up to 40% off.", "The indices and the reflectance, at normal incidence, hold well below the gap and above the vibrations, and the polarisability is by Clausius and Mossotti's relation. A single permittivity is a mean over directions, and the single index and the reflectance follow from the mean electronic permittivity. The principal indices are listed lowest first, and the birefringence is their spread.", "Tensors have x along a and y in the plane of a and b, and a Born tensor is that of the atom at its site's listed position, with a row for each direction of the field. An element's sites are numbered in the structure's order.", "The listed frequencies are harmonic, at Γ and transverse, with each degenerate set given once, and a negative one is imaginary. Stability away from Γ wasn't calculated."], "caution": "Some of these results are doubtful; see the notes after them.", "values": {"static_permittivity": null, "electronic_permittivity": 6.88, "ionic_permittivity": null, "refractive_index": 2.62, "principal_refractive_indices": [2.589, 2.619, 2.662], "birefringence": 0.073, "reflectance_below_the_gap": 0.201, "electronic_polarisability_Å3_per_formula_unit": 43.0, "static_permittivity_tensor": null, "electronic_permittivity_tensor": [[6.88, 0, -0.07], [0, 6.7, 0], [-0.07, 0, 7.06]], "born_charges_e": [{"site": "Sr", "mean": 2.29, "tensor": [[1.65, 0, 0.16], [0, 2.77, 0], [0.08, 0, 2.46]]}, {"site": "Ca1", "mean": 2.3, "tensor": [[1.56, 0, -0.33], [0, 3.06, 0], [-0.29, 0, 2.27]]}, {"site": "Ca2", "mean": 1.98, "tensor": [[2.16, 0, -0.17], [0, 1.71, 0], [-0.14, 0, 2.07]]}, {"site": "Ca3", "mean": 1.99, "tensor": [[2.17, 0, 0.21], [0, 1.67, 0], [0.12, 0, 2.12]]}, {"site": "P1", "mean": -3.02, "tensor": [[-3.01, 0, 0.1], [0, -2.96, 0], [0.1, 0, -3.08]]}, {"site": "P2", "mean": -3.25, "tensor": [[-2.93, 0, -0.05], [0, -3.34, 0], [0.03, 0, -3.47]]}], "infrared_active_frequencies_cm-1": [-60, 107, 111, 117, 129, 143, 175, 180, 199, 224, 237, 238, 259, 265, 289], "permittivity_that_each_adds": null, "other_optical_frequencies_cm-1": [94, 132, 144, 173, 178, 182, 201, 202, 249, 257, 274, 318], "highest_polar_longitudinal_frequency_cm-1": 340}, "structure": {"cell": {"a": 16.436, "b": 4.583, "c": 7.246, "beta": 95.22}, "sites": [["Sr", "2a", 0, 0, 0], ["Ca", "2c", 0, 0, 0.5], ["Ca", "4i", 0.3286, 0, 0.0065], ["Ca", "4i", 0.341, 0, 0.5245], ["P", "4i", 0.1909, 0, 0.2435], ["P", "4i", 0.463, 0, 0.2608]], "relaxed_in": "r²SCAN+rVV10", "starting_structure": "a calculated one from the Alexandria database"}, "ground_state": {"method": "r²SCAN+rVV10", "program": "dft", "energy_above_hull_meV_per_atom": 85, "magnetic_order": "none"}, "notes_on_the_results": {"notes": ["The least direct gap is only 0.99 eV in r²SCAN+rVV10, whose gaps are usually too narrow, so the electronic permittivity and the figures that grow with it may be too large. In our tests r²SCAN's ε∞ was 7% above measurement in GaAs, but 29% in Cu₂O, whose band edge has d states.", "The static permittivity is too unsure to count as a result. A vibration at Γ is imaginary, at 60i cm⁻¹, so in r²SCAN+rVV10 the crystal would distort, unless zero-point motion or heat holds it. The ions' response holds only at a minimum. Moving the atoms along the vibration at 60i cm⁻¹ would lower the space group to Cm. From the electrons and the real vibrations alone, the static permittivity would be 12.7 along b, and from 15.3 to 18.9 in the plane of a and c, with a mean of 15.6. That leaves out a polar vibration that came out imaginary or at zero, so a real crystal's value may be far higher for a field along that vibration's dipole.", "The lowest optical vibration's kinetic energy is 70% Ca and 20% Sr, and the highest one's 71% P and 29% Ca.", "By site, the lowest vibration's kinetic energy is 30% Ca1, 25% Ca3, 20% Sr and 15% Ca2.", "The structure's symmetry forbids piezoelectricity.", "The remaining notes are on the crystal's structure and ground state.", "At its size, the gap in r²SCAN+rVV10 is typically 20 to 40% too narrow, by our tests, and can be under half the real one."]}, "run_times": {"this_property": ["r²SCAN+rVV10 finite-difference Γ-point phonons with their ground state (10 atoms, 120 k-points): 49 s on 16 vCPUs (AMD EPYC).", "r²SCAN DFPT permittivity and Born charges with their ground state (10 atoms, 120 k-points, further k-points of its own for the field's response): 61 s on 16 vCPUs (Intel Xeon).", "Together these used 29 vCPU-minutes."]}}